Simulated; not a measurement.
{"formula": "CsErZnSe3", "space_group": "Cmcm", "property": "point defect", "of": {"defect": "Mg on Er's site"}, "method": {"name": "r²SCAN+rVV10 supercell at one k-point, searched from several starting structures in PBEsol, corrected for its size, and set against HSE06's band edges", "program": "VASP 6.6.1, with our DFT code for the band edges and the permittivity, and pydefect 0.10.1 for the correction", "known_error": "Twenty-four acceptors' levels were 0.26 eV from measured ones on average, and mostly too deep, and localised holes were up to 0.8 eV too deep; formation energies were 0.5 eV off for Schottky and Frenkel pairs, nearly all in halides, and a like calculation of neutral oxygen vacancies was 0.8 eV off."}, "notes": ["Charges from +1 to −1 were calculated, in a supercell of 48 atoms whose images lie 10.0 Å apart. There, at one mean-value k-point, away from Γ, VASP relaxed nine defect structures with PBEsol, and then, with r²SCAN+rVV10, the best at each charge that the defect held. A relaxation stops, often at its first step in the second functional, once it is predicted to gain under 4 meV more in the first or 8 meV in the second, and that gain is counted. One that runs out of steps may have up to 50 meV left. The size correction (after Kumagai and Oba) uses a static permittivity of 6.7 to 12.3 by axis.", "The remaining notes are on the crystal's structure and ground state.", "Er is calculated as trivalent, with its 4f electrons held in the core, so their moment and levels are left out. Its PAW file is pslibrary's, regenerated with an added f projector that was set by agreement with VASP.", "The gap in r²SCAN+rVV10 is usually too narrow, but the 4f levels that are left out, above all Pr's and Tb's, can really lie inside a wide gap, and make the real one narrower still."], "caution": "Some of these results are doubtful; see the notes after them.", "structure": {"cell": {"a": 4.092, "b": 15.799, "c": 10.8}, "sites": [["Cs", "4c", 0, 0.2587, 0.25], ["Er", "4a", 0, 0, 0], ["Zn", "4c", 0, 0.5407, 0.25], ["Se", "4c", 0, 0.946, 0.25], ["Se", "8f", 0, 0.3817, 0.5564]], "relaxed_in": "r²SCAN+rVV10", "starting_structure": "a measured one from the Crystallography Open Database"}, "values": {"host_band_gap_eV": 3.05, "stable_charges": [0, -1], "further_charges_may_be_stable": true, "transition_levels": [{"charges": "0/-1", "above_valence_band_eV": 0.65, "below_conduction_band_eV": 2.4, "kind": "hole localised at the defect"}], "formation_energy_with_fermi_level_at_valence_band_top_eV": {"+1": 0.62, "0": 0.53, "-1": 1.18}, "formation_energy_with_fermi_level_in_mid_gap_eV": -0.34, "growth_for_these_energies": {"favours_the_defect": "most", "chemical_potentials_from_elements_at_0_K_eV": {"Mg": -2.87, "Er": -5.72}, "in_equilibrium_with": ["solid Cs₂Se₅ from the Materials Project", "solid MgSe from the Materials Project", "solid Cs₂Mg₃Se₄ (structure by analogy)", "solid Cs₂Zn₃Se₄ (structure by analogy)"]}, "unpaired_electrons_outside_4f_shells": {"0": 1, "-1": 0}, "capture_of_a_carrier": {"charge_before": 0, "captures": "electron", "zero_phonon_line_eV": 2.4, "relaxation_energy_eV": 0.92, "mean_phonon_energy_meV": 18, "huang_rhys_factor": 51.4, "classical_barrier_to_nonradiative_capture_eV": 0.6, "emission_peak_if_radiative_eV": 1.48, "emission_width_at_300_K_eV": 0.52}}, "ground_state": {"method": "r²SCAN+rVV10", "program": "our DFT code", "energy_above_hull_meV_per_atom": 0, "magnetic_order_without_4f_moments": "none"}, "notes_on_the_results": {"notes": ["Aligned by the mean electrostatic potential, HSE06's valence-band top lies 0.29 eV below r²SCAN+rVV10's, and its conduction-band bottom 0.19 eV above r²SCAN+rVV10's, whose gap is 2.57 eV with the supercell's settings. The 4f electrons of Er are held in the core, so any band edge, level or trapping that they would bring is left out. Unless it is said below, a deep level stays put while those edges move, so its depth changes by that edge's shift.", "At the level (0/−1) the hole is localised on a pair of Se that were 3.89 Å apart. Its energy is taken from the orbital that it empties, in the distorted cell with that orbital filled, since r²SCAN would spread it out, and moves with the valence-band top from r²SCAN to HSE06. It isn't known whether the defect can turn positive, since no starting structure put a second hole into the first one's distortion.", "At a charge of −1, it has 6 Se at 2.78 to 2.82 Å and 4 Zn at 3.43 Å, where Er had 6 Se at 2.84 Å and 4 Zn at 3.45 Å. At a charge of 0 the defect has the localised hole. It is shared by two Se, which close from 3.89 to 3.26 Å and hold 43% of its orbital each.", "At a charge of +1 it or the atoms near it can rearrange, but the best such structure that was found misses being stable by 0.09 eV where it comes nearest: it has 6 Se at 2.55 to 2.85 Å and 2 Zn at 3.20 Å, where Er had 6 Se at 2.84 Å and 4 Zn at 3.45 Å (of which 2 Zn are now 3.78 Å away), and lies 0.6 Å off the site, and 2 Se atoms have moved 0.8 Å towards the defect's site, and two Se have formed a bond of 2.43 Å.", "At a charge of 0 the defect can capture an electron from the conduction-band bottom, which frees 2.40 eV. The atoms then move, by 6.4 amu^½ Å in mass-weighted distance, and give 0.92 eV to phonons, so the emission peaks at 1.48 eV. Of that relaxation, 0.18 eV is the correction for the cell's size, mostly for the ions' polarisation beyond it. The motion and its forces are only those within the cell. By the forces that set off that motion, the phonons' mean energy is 18 meV, and so the Huang–Rhys factor is 51. That makes the band 0.30 eV wide at half its height in the cold, and 0.52 eV at 300 K. The two states' parabolas cross 0.60 eV up, which is the classical barrier to capture without light. Any error in HSE06's gap passes into these energies. Stiff modes rule the phonons' mean energy, so the Huang–Rhys factor is a lower bound. In our tests in GaN, this method's emission peaks were 0.15 to 0.9 eV too low.", "With the Fermi level less than 1.87 eV below the conduction-band bottom its energy is below zero, so it would form until it had pushed the Fermi level back.", "Only the nearest neighbours are listed, so longer bonds may be left out. HSE06 often makes so wide a gap too narrow, by a few tenths of an eV or, in the widest, by over 2 eV, so levels may lie further from one edge or both than is given, and one just inside the true gap may be missed. The edges' error also passes into the formation energies of charged states, and of those with a shallow or localised carrier."]}, "run_times": {"this_property": ["Our DFT code, r²SCAN single point, 2 runs (12 atoms): 16 s (48 k-points) and 25 s (120 k-points) on 4 vCPUs (Intel Xeon).", "Our DFT code, r²SCAN single point with band energies (12 atoms, 48 k-points, bands at 49 k-points): 9 s on 16 vCPUs (AMD EPYC).", "Our DFT code, r²SCAN single point with band energies (12 atoms, 48 k-points, bands at 8 k-points): 17 s on 4 vCPUs (Intel Xeon).", "Our DFT code, HSE06 single point with band energies (12 atoms, 48 k-points, bands at 1 k-point): 5.4 min on 16 vCPUs (Intel Xeon).", "Our DFT code, r²SCAN single point with band energies (12 atoms, 81 k-points, bands at 4 k-points): 59 s on 4 vCPUs (Intel Xeon).", "Our DFT code, r²SCAN DFPT Γ-point phonons, permittivity and Born charges with their ground state (12 atoms, 81 k-points, 768-point k-mesh for the field's response in a reduced basis): 32 min on 16 vCPUs (Intel Xeon).", "pydefect, finite-size charge corrections, 13 runs: 2 to 3 s each on 4 vCPUs (AMD EPYC), summing to 29 s.", "Its runs, timed or not, include those on the perfect crystal, and any on an element, but not those behind its hull of competing phases."]}}